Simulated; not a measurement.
{"formula": "La2Au2SnGe", "space_group": "P3m1", "property": "Bader charges", "method": {"name": "r²SCAN, with Bader's analysis of the density", "program": "our DFT code", "known_error": "In our tests on over 100 crystals, our DFT code's and VASP's mean charges of an element differed by 0.01 e in the median, and by about 0.3 e at most, in perchlorates, where our DFT code's match a calculation with all the electrons."}, "notes": ["Sites are numbered by element in the order of the structure's list, and are given only where an element's atoms differ by 0.05 e or more.", "A Bader charge is not an oxidation state: in a salt it's usually smaller, and in an alloy it also counts how the atoms share the space.", "Our own script averages the atoms' charges, and gives any maximum of the density on a bond between two like atoms of a non-metal or metalloid to those atoms.", "Electrons between the atoms, as in an electride, count as an atom's unless the density has a maximum there.", "The values leave out spin–orbit coupling."], "values": {"mean_charges_e": {"La": 1.62, "Au": -1.12, "Sn": -0.38, "Ge": -0.62}, "charges_of_unlike_sites_e": {"Au1": -1.05, "Au2": -1.2}, "mean_basin_volumes_Å3": {"La": 22.6, "Au": 27.6, "Sn": 27.0, "Ge": 24.2}}, "structure": {"cell": {"a": 4.627, "c": 8.184}, "sites": [["La", "1a", 0, 0, 0], ["La", "1a", 0, 0, 0.4834], ["Au", "1b", "1/3", "2/3", 0.224], ["Au", "1c", "2/3", "1/3", 0.713], ["Sn", "1b", "1/3", "2/3", 0.7649], ["Ge", "1c", "2/3", "1/3", 0.2677]], "relaxed_in": "r²SCAN", "starting_structure": "a calculated one from the Open Quantum Materials Database"}, "ground_state": {"method": "r²SCAN", "program": "our DFT code", "energy_above_hull_meV_per_atom": 22, "magnetic_order": "none"}, "notes_on_the_results": {"notes": ["The remaining notes are on the crystal's structure and ground state.", "Spin–orbit coupling takes the ground state's density of states at the Fermi level from 0.16 to 0.09 per eV per atom."]}, "run_times": {"this_property": ["Our DFT code, r²SCAN single point with Bader charges (6 atoms, 648 k-points): 29 s on 4 vCPUs (AMD EPYC)."]}}